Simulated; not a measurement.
{"series": "Exchange of hydroxide, oxide or water for C₂H₅NO₂, to give M(VI) with 1 × acetohydroxamate, at a net charge of −1", "what_changes": "the element M", "about": "These values are gathered from the members' own records, and the series may have further members that aren't given here. A pair of members is compared in the methods that have both. The methods disagree on it if two put it in opposite orders, each by more than any stated margin, and it's otherwise too close to tell if one is within that margin. Signs are counted likewise. A percentage is null where the mean size is within the margin. Agreement between methods doesn't show that they're right.", "quantities": [{"quantity": "log₁₀ K of exchange, with 12 outer waters", "methods_and_checks": ["Single points in def2-TZVPD and SMD water, with any CCSD(T) in a local approximation (DLPNO) and near its basis limit, on B3LYP-D4's structures and vibrations of the lowest forms that a learned potential proposed, at 25 °C. Any CCSD(T) has ωB97M-V's outer waters. All methods share their arrangements, which scatter by about 6 kJ/mol a solute, so small differences between members may be chance. We found too few measured constants of this sort to check it. As a rough guide, this is the check of our binding constants. Against 553 binding constants that were measured, or follow from measured constants, ωB97M-V's values with 12 outer waters were 2.5 powers of ten off on average (50% of their mean size), with a mean error of +1.8.", "The local approximation can err more for a metal's oxo ions than for other species. On seven such reactions it was within 0.04 eV of canonical CCSD(T) for four, and off by 1.0, 2.2 and 2.3 powers of ten for the rest, the last being for HMnO₄'s pKa with no outer waters, which it puts at −2.0 against the canonical −4.3 (about 50% off)."], "members": [{"member": "Mo", "note": "[MoO₃(OH)]⁻ + C₂H₅NO₂ ⇌ [MoO₃(C₂H₄NO₂)]⁻ + H₂O.", "ωB97M-V": 3.2, "PBE0-D3(BJ)": 1.4, "r²SCAN-D4": 2.5}, {"member": "W", "note": "[WO₃(OH)]⁻ + C₂H₅NO₂ ⇌ [WO₂(C₂H₄NO₂)(OH)₂]⁻.", "ωB97M-V": 5.4, "PBE0-D3(BJ)": 2.6, "r²SCAN-D4": 5.6, "CCSD(T)": 4.9}]}, {"quantity": "log₁₀ K of exchange, with no outer waters", "methods_and_checks": ["Single points in def2-TZVPD and SMD water, with any CCSD(T) in a local approximation (DLPNO) and near its basis limit, on B3LYP-D4's structures and vibrations of the lowest forms that a learned potential proposed, at 25 °C. Each species' form was chosen by ωB97M-V, allowing for outer waters, and so needn't be its lowest without them, or in another method. We found too few measured constants of this sort to check it. As a rough guide, this is the check of our binding constants. Against 553 binding constants that were measured, or follow from measured constants, ωB97M-V's values with no outer waters were 9.3 powers of ten off on average (185% of their mean size), with a mean error of +9.3.", "The local approximation can err more for a metal's oxo ions than for other species. On seven such reactions it was within 0.04 eV of canonical CCSD(T) for four, and off by 1.0, 2.2 and 2.3 powers of ten for the rest, the last being for HMnO₄'s pKa with no outer waters, which it puts at −2.0 against the canonical −4.3 (about 50% off)."], "members": [{"member": "Mo", "note": "[MoO₃(OH)]⁻ + C₂H₅NO₂ ⇌ [MoO₃(C₂H₄NO₂)]⁻ + H₂O.", "ωB97M-V": 2.1, "PBE0-D3(BJ)": 2.0, "r²SCAN-D4": 3.1, "LC-ωPBE-D3(BJ)": 2.1}, {"member": "W", "note": "[WO₃(OH)]⁻ + C₂H₅NO₂ ⇌ [WO₂(C₂H₄NO₂)(OH)₂]⁻.", "ωB97M-V": 3.5, "PBE0-D3(BJ)": 2.0, "r²SCAN-D4": 4.2, "LC-ωPBE-D3(BJ)": 3.5, "CCSD(T)": 3.0}]}, {"quantity": "the product's shortest bond from the centre to that ligand, in Å", "methods_and_checks": ["B3LYP-D4 in C-PCM water, with no outer waters. Each species' form was chosen by ωB97M-V, allowing for outer waters, and so needn't be its lowest without them, or in another method."], "members": [{"member": "Mo", "note": "In [MoO₃(C₂H₄NO₂)]⁻.", "B3LYP-D4": 2.065}, {"member": "W", "note": "In [WO₂(C₂H₄NO₂)(OH)₂]⁻.", "B3LYP-D4": 2.139}]}]}